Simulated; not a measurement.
{"formula": "BiInTe2", "space_group": "R3m", "property": "point defect", "of": {"defect": "Te vacancy", "site": ["Te", "3a", 0, 0, 0.5879]}, "method": {"name": "HSE06 supercell at one k-point, with the atoms held where r²SCAN+rVV10 left them after a search in PBEsol, and corrected for its size", "program": "VASP 6.6.1, with our DFT code for the band gap and the permittivities, and pydefect 0.10.1 for the correction", "known_error": "Seven anion vacancies' levels were 0.5 eV from measured ones on average; those tests had no host whose gap r²SCAN closes."}, "notes": ["Only the nearest neighbours are listed, so longer bonds may be left out."], "caution": "Some of these results are doubtful; see the notes after them.", "structure": {"cell": {"a": 4.412, "c": 24.324}, "sites": [["Bi", "3a", 0, 0, 0], ["In", "3a", 0, 0, 0.1724], ["Te", "3a", 0, 0, 0.4075], ["Te", "3a", 0, 0, 0.5879]], "relaxed_in": "r²SCAN+rVV10", "starting_structure": "a calculated one from the Alexandria database"}, "values": {"host_band_gap_eV": 0.15, "stable_charges": [0], "further_charges_may_be_stable": true, "transition_levels": []}, "ground_state": {"method": "r²SCAN+rVV10", "program": "our DFT code", "energy_above_hull_meV_per_atom": 90, "magnetic_order": "none"}, "notes_on_the_results": {"notes": ["The perfect crystal gains by a distortion that a defect or a carrier set off in another calculation, so it is probably unstable at 0 K, and these numbers are for the undistorted form.", "Charges from +2 to 0 were calculated, in a supercell of 48 atoms whose images lie 12.3 Å apart. There, at one mean-value k-point, away from Γ, VASP relaxed eight defect structures with PBEsol, and then, with r²SCAN+rVV10, the best at each charge that the defect held. A relaxation stops, often at its first step in the second functional, once it is predicted to gain under 4 meV more in the first or 8 meV in the second, and that gain is counted. One that runs out of steps may have up to 50 meV left. The size correction (after Kumagai and Oba) uses a static permittivity of 74 to 154 by axis, from our DFT code's perturbation theory with r²SCAN. That functional gives this crystal next to no gap, so the permittivity is a rough one, from a coarse k-mesh that avoids the points of high symmetry. Of two sites it is on the one that is lowest at a charge of +2, by 0.29 eV in PBEsol. Its other charges were started only there, and on another site its levels may differ.", "VASP then ran HSE06 on three of the defect's structures and on the perfect cell, with the atoms held. Those are the states that were stable in r²SCAN or might become so, and the hybrid hasn't tested any other charge. The valence-band top is the perfect cell's highest level, moved by r²SCAN's step from its k-point to the true top, and the gap of 0.1 eV is HSE06's by our DFT code. Spin–orbit coupling is left out, and may narrow that gap by up to about 1 eV.", "The defect is neutral at every Fermi level, with no level found in the gap. No positive state was found to be stable in the gap (though the crossing (+2/0) lies only 0.08 eV inside the valence band). No negative state was found to be stable in the gap.", "Counting from the valence-band top, the study from r²SCAN+rVV10's energies, in the same gap, has no level in the gap.", "At a charge of 0, one In atom nearby moves 1.4 Å towards the site, and then has 2 Te at 3.16 to 3.23 Å, 2 In at 3.22 to 3.54 Å and 2 Bi at 3.46 to 3.62 Å.", "No run was made at a negative charge, since the search stops where PBEsol shows no level of the defect's own for more electrons, so such a state isn't ruled out.", "In r²SCAN+rVV10 the crystal's bands meet or nearly do, so its step to the valence-band top is rough.", "The remaining notes are on the crystal's structure and ground state.", "Another structure of this formula, one built by analogy with a form of TlBiTe₂, in space group R-3m, lies 45 meV per atom below the crystal.", "The ground state's bands, in r²SCAN+rVV10, touch or overlap only slightly, and that functional can close a real gap."]}, "run_times": {"this_property": ["Our DFT code, r²SCAN single point, 2 runs (4 atoms): 5 s (75 k-points) and 28 s (1,728 k-points) on 4 vCPUs (AMD EPYC).", "Our DFT code, r²SCAN single point with band energies, 3 runs (4 atoms): from 10 s (392 k-points, bands at 11 k-points) to 20 s (392 k-points, bands at 181 k-points) on 4 vCPUs, summing to 42 s.", "Our DFT code, r²SCAN single point with band energies (4 atoms, 392 k-points, bands at 612 k-points): 17 s on 16 vCPUs (AMD EPYC).", "Our DFT code, HSE06 single point with band energies, 3 runs (4 atoms, 108 k-points): from 23 s (bands at 3 k-points) to 55 s (bands at 6 k-points) on 16 vCPUs (Intel Xeon), summing to 1.9 min.", "Our DFT code, r²SCAN DFPT permittivity and Born charges with their ground state (4 atoms, 64 k-points): 2.5 min on 4 vCPUs (Intel Xeon).", "Our DFT code, r²SCAN DFPT Γ-point phonons with their ground state (4 atoms, 64 k-points): 5.5 min on 4 vCPUs (Intel Xeon).", "pydefect, finite-size charge corrections, 9 runs: 2 to 3 s each on 4 vCPUs, summing to 19 s.", "Its runs, timed or not, include those on the perfect crystal, and the semilocal search for the defect's structures."]}}